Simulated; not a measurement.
{"what": "Modifying a surface, as before an etch: O replaced by S, on bare MgO(100)", "coverage": "16 exchanges in the cell, which is 11.4 per nm², or 1 for each (1×1) cell of the unreconstructed face", "series": "The coverage changes, through 1, 4, 8, 12 and 16 in the cell.", "method": "Plane-wave PAW DFT in our DFT code, with a smooth cutoff centred on 570 eV, a Γ-centred 2×2 mesh, a dipole correction, and Gaussian smearing of 0.02 eV, extrapolated to zero. Slabs and gases were relaxed in r²SCAN+rVV10. RPBE, rev-vdW-DF2 and HSE06 are single points on the r²SCAN+rVV10 structures and lattice, and of those only rev-vdW-DF2 has dispersion. The cell keeps the untreated lattice, so a modified layer can be strained. Energies have no zero-point, thermal or spin–orbit terms, and none is a barrier. Each slab's energy had a search for lower electronic states, spin-polarised ones included (a lighter one in HSE06). Each gas is the lowest of a few shapes, in each functional's own lowest spin, which needn't be the measured ground state.", "starting_surface": "Mg₄₈O₄₈, over 140.8 Å². The slab was cut from the bulk crystal, with 3 planes, of which the lowest is held. Its back is bare and relaxed.", "search": "Basin hopping with short anneals, on the learned potentials PET-MAD-XS and PET-MAD-S (1.6), which have no spin, tried 39,825 structures, with the added atoms on the surface, in its bonds and beneath it. From the lowest, 200 more were tried on another learned potential. The lowest structures at a lower coverage (repeated at other sites) were also tried here, first on a learned potential. The surface's own atoms could move, but none was added or lost beyond the exchange, which fixes only the net composition. A structure didn't count if a molecule had come off, if two like added atoms had bonded, if one lay among the held atoms, or if it stood over 6 Å above the starting top. DFT calculated 19 of them and relaxed 14, with PET-MAD-S choosing the optimiser's steps. The lowest in this cell needn't be the real surface's form, nor one that it can reach.", "known_errors": "This surface's values haven't been checked against measurements. On elemental metals, r²SCAN+rVV10 overbound 14 measured adatoms by a mean 12% of their bonds (0.41 eV), and RPBE erred by 5%. Against nine measured enthalpies of reactions among main-group gases, the bare electronic energies were off by a mean 2% (0.16 eV) in r²SCAN+rVV10, 8% in RPBE, 5% in rev-vdW-DF2 and 2% in HSE06. Against four of tungsten's fluorides, which also lack spin–orbit coupling, r²SCAN+rVV10 overbound by a mean 7% (0.9 eV). Removal energies haven't been checked against measurements, and aren't etch rates. They can jump by several eV between coverages, with how well the hole heals. Of about 1,600 whose remaining atoms another calculation also reached, a fifth were over 10% lower with the rest in its lowest known form. RPBE's removal energies can be far below the others'. In one test each on Si, TiN and HfO₂, relaxing the slabs in RPBE at its own volume raised them by 1, 5 and 19% (up to 0.65 eV), which closed under a fifth of that difference. A second search, twice as hard and from another seed, ended over 0.05 eV a cell above or below the first in 3 of 78 plain overlayers, and in 33 of 76 rebuilt layers. Those 33 differed by a median 3% of the mean reaction energy (0.04 eV), and four by over 10%. On the same structures and one k-point, VASP differed from our DFT code by a mean 0.7% in both 173 reaction energies (0.01 eV) and 100 removal energies (0.03 eV). Lower structures can still have been missed. A rebuilt layer's shift of levels depends on the structure that its search ended in, which all the methods share. In 76 such layers a second search moved it by a mean 22% (0.24 eV) in r²SCAN+rVV10, and by up to 2 eV, with a change of sign. It moved 78 plain overlayers' shifts by a mean 4%, and seven of those by 0.05 to 0.5 eV.", "doubts": ["Some of these results are doubtful; see the notes after them."], "lowest_structure_in_r²SCAN+rVV10": "Back bonds broken in the cell, besides those of the atoms that were exchanged: 12. Added atoms that lie beneath a neighbour: 9. Atoms other than H, N, O, S and halogens that lie over 1.2 Å from the starting places that they best match: 11 Mg (up to 2.5 Å; 11 lifted by over 1.5 Å, and at most 2.5). With so many moved, another matching of the atoms could give far fewer broken and new bonds.", "reaction_energies_eV (negative is downhill)": [{"reaction": "O(surface) + H₂S(g) → S(surface) + H₂O(g)", "mean_from_the_starting_surface": {"r²SCAN+rVV10": 0.81, "RPBE": 0.59, "rev-vdW-DF2": 0.78, "HSE06": 0.64}, "methods_on_its_sign": "they agree", "mean_from_12_to_16_in_the_cell": {"r²SCAN+rVV10": 0.74, "RPBE": 0.44, "rev-vdW-DF2": 0.66, "HSE06": 0.54}}, {"reaction": "O(surface) + 1/2 S₂(g) → S(surface) + 1/2 O₂(g)", "mean_from_the_starting_surface": {"r²SCAN+rVV10": 2.47, "RPBE": 2.19, "rev-vdW-DF2": 2.43, "HSE06": 2.31}, "methods_on_its_sign": "they agree"}], "the_modified_layer": {"about": "All in r²SCAN+rVV10, as means over each group. For the surface's own atoms, two numbers are the values before and after the modification. Bonds are judged by distance. A back bond joins two of the starting surface's atoms, other than H and terminal groups, and counts as broken once it's 25% longer or another atom has gone into it. ICOHP (more negative for a stronger covalent bond, and not a bond energy) and the bond order ICOBI come from our DFT code's own, still provisional projection, and compare only between bonds of the same elements. Bader's charges are left out where their basins are in doubt. Löwdin's depend on the projection, and show only trends.", "added_atoms": [{"atoms": "8 S, bonded to 5 Mg, with at least one of those over 0.6 Å above it", "height_over_those_Å": -0.18, "Bader_charge_e": -1.7, "Löwdin_charge_e": -1.3, "S–Mg": {"length_Å": 2.516, "range_Å": [2.38, 2.77], "ICOHP_eV": -1.29, "ICOBI": 0.18}}, {"atoms": "4 S, bonded to 4 Mg", "height_over_those_Å": 1.06, "Bader_charge_e": -1.66, "Löwdin_charge_e": -1.27, "S–Mg": {"length_Å": 2.444, "range_Å": [2.32, 2.58], "ICOHP_eV": -1.58, "ICOBI": 0.24}}, {"atoms": "3 S, bonded to 3 Mg", "height_over_those_Å": 1.32, "Bader_charge_e": -1.63, "Löwdin_charge_e": -1.24, "S–Mg": {"length_Å": 2.373, "range_Å": [2.35, 2.42], "ICOHP_eV": -1.99, "ICOBI": 0.34}}, {"atoms": "1 S, bonded to 6 Mg, with at least one of those over 0.6 Å above it", "height_over_those_Å": 0.5, "Bader_charge_e": -1.73, "Löwdin_charge_e": -1.31, "S–Mg": {"length_Å": 2.485, "range_Å": [2.4, 2.78], "ICOHP_eV": -1.21, "ICOBI": 0.15}}], "lowest_and_highest_added_atom_over_the_starting_top_Å": [-1.42, 3.5], "mean_distance_to_the_nearest_like_added_atom_Å": {"S": 3.56}, "the_surface's_atoms": [{"atoms": "9 Mg, bonded to 1 S of the added atoms", "rise_Å": 0.05, "Bader_charge_e": [1.74, 1.74], "change_of_Löwdin_charge_e": 0.0, "back_bonds_an_atom": {"before": 5.9, "kept": 4.7, "lost_in_the_exchange": 1.2}, "kept_back_bonds": {"to": "O", "length_Å": [2.102, 2.108], "ICOHP_eV": [-1.41, -1.41], "ICOBI": [0.148, 0.158]}}, {"atoms": "3 Mg, bonded to 2 S of the added atoms", "rise_Å": 0.16, "Bader_charge_e": [1.74, 1.72], "change_of_Löwdin_charge_e": -0.03, "back_bonds_an_atom": {"before": 5.7, "kept": 3.3, "lost_in_the_exchange": 2.3}, "kept_back_bonds": {"to": "O", "length_Å": [2.101, 2.106], "ICOHP_eV": [-1.4, -1.43], "ICOBI": [0.147, 0.161]}}, {"atoms": "3 Mg, bonded to 3 S of the added atoms", "rise_Å": 0.28, "Bader_charge_e": [1.74, 1.7], "change_of_Löwdin_charge_e": -0.1, "back_bonds_an_atom": {"before": 5.0, "kept": 1.3, "lost_in_the_exchange": 3.7}, "kept_back_bonds": {"to": "O", "length_Å": [2.085, 2.062], "ICOHP_eV": [-1.25, -1.45], "ICOBI": [0.138, 0.182]}}, {"atoms": "2 lifted Mg, bonded to 3 S of the added atoms", "rise_Å": 1.8, "Bader_charge_e": [1.74, 1.69], "change_of_Löwdin_charge_e": -0.09, "back_bonds_an_atom": {"before": 5.0, "kept": 1.0, "broken": 1.0, "lost_in_the_exchange": 3.0}, "kept_back_bonds": {"to": "O", "length_Å": [2.098, 1.971], "ICOHP_eV": [-1.41, -1.57], "ICOBI": [0.17, 0.188]}}, {"atoms": "9 lifted Mg, bonded to 4 S of the added atoms", "rise_Å": 2.2, "Bader_charge_e": [1.74, 1.67], "change_of_Löwdin_charge_e": -0.13, "back_bonds_an_atom": {"before": 5.0, "kept": 0.0, "broken": 1.0, "lost_in_the_exchange": 4.0}}, {"atoms": "1 Mg, bonded to 5 S of the added atoms", "rise_Å": 1.1, "Bader_charge_e": [1.74, 1.68], "change_of_Löwdin_charge_e": -0.12, "back_bonds_an_atom": {"before": 5.0, "kept": 0.0, "lost_in_the_exchange": 5.0}}], "broken_back_bonds_in_the_cell": 12}, "levels_eV": {"about": "The edges are the highest filled and lowest empty levels on the mesh, from the vacuum over the top face. The whole slab's are often states of its untreated back, so the upper half's take only levels with a third or more of their weight above about the starting slab's middle, and can jump by 1 eV or more as a level crosses that share. They are a thin slab's, which may be surface states, and aren't the bulk's ionisation energy or electron affinity.", "edges": {"r²SCAN+rVV10": {"before": {"whole_slab": [-5.46, -1.36], "upper_half": [-5.46, -1.36]}, "after": {"whole_slab": [-7.03, -3.73], "upper_half": [-7.03, -3.12]}}, "HSE06": {"before": {"whole_slab": [-6.11, -1.23], "upper_half": [-6.11, -1.23]}, "after": {"whole_slab": [-7.44, -3.65], "upper_half": [-7.44, -2.99]}}}, "rise_of_the_vacuum_level_over_the_held_atoms'_potential": {"r²SCAN+rVV10": 2.35, "RPBE": 2.3, "rev-vdW-DF2": 2.21, "HSE06": 2.43}}, "other_structures": {"others_that_r²SCAN+rVV10_relaxed_to_within_0.01_to_0.2_eV_a_cell": 4, "some_with_other_sites_or_bonds (which needn't be the next lowest)": [{"r²SCAN+rVV10_energy_above_this_one_eV_a_cell": 0.07, "added_atoms": "5 S bonded to 4 Mg; 5 S bonded to 5 Mg, with at least one of those over 0.6 Å above it; 4 S bonded to 4 Mg, with at least one of those over 0.6 Å above it; 2 S bonded to 3 Mg. Broken bonds of the surface's own: 14."}]}, "structure": {"about": "Relaxed in r²SCAN+rVV10, in Cartesian Å, and without its 0 deepest atoms.", "cell": [[11.866, 0.0, 0.0], [0.0, 11.866, 0.0], [0.0, 0.0, 24.0]], "added": ["S 3.98 10.88 9.74", "S 10.87 3.99 9.74", "S 4.67 4.69 9.64", "S 7.46 1.59 9.60", "S 1.57 7.47 9.60", "S 10.68 10.69 8.42", "S 7.61 7.62 8.08", "S 4.66 1.47 6.97", "S 1.46 4.67 6.97", "S 7.34 4.27 6.95", "S 4.26 7.36 6.95", "S 7.21 10.89 6.91", "S 10.88 7.22 6.91", "S 10.13 1.92 6.78", "S 1.91 10.14 6.78", "S 8.86 8.87 4.82"], "others": ["Mg 5.84 11.82 8.67", "Mg 11.81 5.85 8.67", "Mg 8.96 3.27 8.54", "Mg 3.26 8.97 8.54", "Mg 5.81 2.99 8.45", "Mg 2.98 5.82 8.45", "Mg 5.97 5.98 8.15", "Mg 8.87 0.33 8.07", "Mg 0.32 8.88 8.07", "Mg 2.79 0.20 8.00", "Mg 0.19 2.80 8.00", "Mg 9.18 9.19 7.30", "O 1.43 1.44 7.29", "Mg 0.11 0.12 6.59", "Mg 8.76 6.17 6.43", "Mg 6.15 8.77 6.43", "Mg 2.69 2.71 6.42", "O 0.01 0.02 4.47", "O 2.92 2.93 4.40", "O 5.88 8.87 4.39", "O 8.86 5.89 4.39", "Mg 7.33 10.63 4.25", "Mg 10.62 7.34 4.25", "Mg 10.29 1.56 4.23", "Mg 1.55 10.30 4.23", "Mg 7.35 4.35 4.23", "Mg 4.34 7.37 4.22", "Mg 1.43 4.49 4.21", "Mg 4.48 1.44 4.21", "O 5.89 5.90 4.11", "Mg 1.52 7.40 4.10", "Mg 7.39 1.53 4.10", "O 0.00 2.94 4.09", "O 2.93 0.01 4.09", "Mg 4.44 4.46 4.09", "Mg 4.37 10.40 4.09", "Mg 10.39 4.38 4.09", "Mg 10.48 10.49 4.09", "O 5.88 2.96 4.09", "O 2.95 5.89 4.08", "O 0.03 8.92 4.07", "O 8.91 0.04 4.07", "O 5.87 0.01 4.06", "O 0.00 5.88 4.06", "Mg 1.45 1.46 4.06", "O 8.86 2.99 4.05", "O 2.98 8.87 4.05", "Mg 7.26 7.27 4.04", "Mg 11.85 11.86 2.04", "Mg 11.85 2.96 2.04", "Mg 11.85 5.93 2.04", "Mg 11.85 8.89 2.04", "Mg 2.95 11.86 2.04", "Mg 2.95 2.96 2.04", "Mg 2.95 5.93 2.04", "Mg 2.95 8.89 2.04", "Mg 5.91 11.86 2.04", "Mg 5.91 2.96 2.04", "Mg 5.91 5.93 2.04", "Mg 5.91 8.89 2.04", "Mg 8.88 11.86 2.04", "Mg 8.88 2.96 2.04", "Mg 8.88 5.93 2.04", "Mg 8.88 8.89 2.04", "O 1.46 1.48 2.00", "O 1.46 4.44 2.00", "O 1.46 7.41 2.00", "O 1.46 10.37 2.00", "O 4.43 1.48 2.00", "O 4.43 4.44 2.00", "O 4.43 7.41 2.00", "O 4.43 10.37 2.00", "O 7.40 1.48 2.00", "O 7.40 4.44 2.00", "O 7.40 7.41 2.00", "O 7.40 10.37 2.00", "O 10.36 1.48 2.00", "O 10.36 4.44 2.00", "O 10.36 7.41 2.00", "O 10.36 10.37 2.00"]}, "notes_on_the_results": {"doubts": ["An added atom is bonded to a held one, so the slab is thin for this layer."]}, "run_times": ["r²SCAN+rVV10 relaxation of the starting surface in our DFT code, with other functionals' single points (96 atoms): 592 s on 16 vCPUs (AMD EPYC).", "r²SCAN+rVV10 relaxations of a gas in our DFT code, with other functionals' single points, 4 runs (2 to 3 atoms): 143 to 800 s each on 8 vCPUs (AMD EPYC).", "relaxations with the treatment undone, on the learned potential PET-MAD-S (1.6): 136 s on 16 vCPUs (AMD EPYC).", "HSE06 single points in our DFT code, from r²SCAN+rVV10's states (96 atoms): 1,001 s on 32 vCPUs (AMD EPYC 9755).", "basin hopping on the learned potentials PET-MAD-XS and PET-MAD-S (1.6), 2 runs (96 atoms): 2,847 to 3,099 s each on 16 vCPUs (AMD EPYC).", "random changes to structures, with no calculation: 6 s on 4 vCPUs (AMD EPYC).", "relaxations with a learned potential, and not DFT, 3 runs (96 atoms): 2 to 12 s each on one shared H100.", "r²SCAN+rVV10 relaxations of a coverage's candidates in our DFT code, with other functionals' single points (96 atoms): 1,392 s on 16 vCPUs (AMD EPYC).", "HSE06 single points in our DFT code, from r²SCAN+rVV10's states (96 atoms): 44 s on one H100."]}